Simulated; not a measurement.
{"formula": "Hf5Si4", "space_group": "P4_12_12", "property": "phonon spectrum", "method": {"name": "harmonic phonons by finite displacements in r²SCAN", "program": "The DFT code for the forces and phonopy 4.13 for the interpolation, with our own scripts for the force constants and sums", "known_error": "In our tests on crystals that r²SCAN makes metals without moments, the entropy at 298 K was typically 2% from the measured one and at worst 13% too low (13 crystals), the highest optical frequency at Γ, without any longitudinal shift, typically 4% and at worst 14% (14), and the zone's boundary wasn't tested."}, "notes": ["The force constants are from frozen waves at 6 distinct wavevectors, on a superlattice that is at least 14 Å across.", "The electrons are smeared by 0.15 eV, which weakens any anomaly that comes from the Fermi surface.", "The sums over the modes are given whether or not the crystal survives to each temperature, and leave out anharmonicity, thermal expansion and the electrons' part.", "The k-points can move a metal's low modes far: in our tests a denser mesh raised one by half in one metal, and made a large imaginary one real in another.", "An instability that the Fermi surface causes between the calculated wavevectors could be missed, as could a weak one to a uniform strain.", "The Debye temperature is that of a Debye spectrum with the same mean frequency, and can lie far from the usual one, which rests on the sound waves.", "The dispersion's lines are in the reciprocal axes of the conventional cell, and run from Γ up to the wave that doubles the primitive cell. A point with * is interpolated, which is least sure for the lowest branches, and can make a real mode imaginary. Only the lowest and the highest modes are listed, and … stands for the rest.", "The values leave out spin–orbit coupling."], "caution": "The crystal's structure or ground state is in some doubt; see the notes after the results.", "values": {"has_imaginary_modes": false, "highest_frequency_cm-1": 414, "optical_frequencies_at_gamma_cm-1": [64, 67, 68, 75, 89, 91, 91, 94, 95, 96, 96, 98, 99, 99, 100, 103, 103, 104, 106, 106, 107, 108, 112, 112, 112, 116, 120, 120, 122, 122, 123, 125, 127, 132, 133, 133, 135, 139, 142, 143, 143, 143, 145, 149, 149, 152, 153, 153, 155, 155, 155, 162, 169, 169, 170, 172, 174, 240, 240, 248, 248, 249, 251, 252, 252, 270, 270, 272, 272, 273, 284, 284, 295, 309, 309, 310, 312, 314, 316, 316, 322, 355, 358, 360, 360, 363, 363, 364, 364, 377, 377, 380, 381, 383, 390, 390, 391, 403, 406, 406, 408, 411, 411, 412, 414], "frequencies_at_zone_boundary_cm-1": {"Z": [36, 36, 38, 38, 62, 62, 89, 89, 89, 89, 90, 90, 93, 93, 94, 94, 99, 99, 103, 103, 105, 105, 107, 107, 109, 109, 113, 113, 120, 120, 120, 120, 123, 123, 123, 123, 132, 132, 138, 138, 139, 139, 142, 142, 147, 147, 147, 147, 150, 150, 154, 154, 160, 160, 167, 167, 170, 170, 172, 172, 243, 243, 244, 244, 251, 251, 251, 251, 271, 271, 272, 272, 276, 276, 292, 292, 309, 309, 312, 312, 313, 313, 320, 320, 356, 356, 360, 360, 364, 364, 364, 364, 378, 378, 379, 379, 386, 386, 392, 392, 403, 403, 407, 407, 411, 411, 413, 413], "X": [66, 66, 68, 68, 84, 84, 87, 87, 89, 89, 90, 90, 94, 94, 96, 96, 100, 100, 101, 101, 103, 103, 109, 109, 112, 112, 117, 117, 119, 119, 122, 122, 125, 125, 128, 128, 129, 129, 131, 131, 134, 134, 140, 140, 141, 141, 145, 145, 146, 146, 155, 155, 156, 156, 164, 164, 166, 166, 173, 173, 242, 242, 246, 246, 249, 249, 250, 250, 272, 272, 276, 276, 279, 279, 281, 281, 309, 309, 313, 313, 314, 314, 316, 316, 354, 354, 360, 360, 362, 362, 366, 366, 377, 377, 380, 380, 388, 388, 393, 393, 405, 405, 407, 407, 411, 411, 414, 414], "R": [67, 67, 71, 71, 78, 78, 80, 80, 91, 91, 94, 94, 95, 95, 98, 98, 100, 100, 102, 102, 102, 102, 107, 107, 113, 113, 118, 118, 120, 120, 122, 122, 125, 125, 126, 126, 131, 131, 132, 132, 135, 135, 136, 136, 143, 143, 144, 144, 146, 146, 152, 152, 159, 159, 162, 162, 166, 166, 174, 174, 243, 243, 248, 248, 248, 248, 250, 250, 273, 273, 274, 274, 280, 280, 280, 280, 310, 310, 312, 312, 315, 315, 316, 316, 356, 356, 358, 358, 364, 364, 366, 366, 378, 378, 380, 380, 388, 388, 393, 393, 405, 405, 408, 408, 411, 411, 414, 414], "M": [80, 80, 80, 80, 83, 83, 86, 86, 88, 88, 90, 90, 93, 93, 96, 96, 102, 102, 103, 103, 104, 104, 105, 105, 108, 108, 109, 109, 113, 113, 113, 113, 119, 119, 125, 125, 132, 132, 133, 133, 134, 134, 142, 142, 148, 148, 148, 148, 153, 153, 154, 154, 159, 159, 165, 165, 170, 170, 172, 172, 246, 246, 247, 247, 250, 250, 251, 251, 270, 270, 274, 274, 279, 279, 279, 279, 309, 309, 311, 311, 315, 315, 318, 318, 355, 355, 360, 360, 360, 360, 366, 366, 378, 378, 382, 382, 388, 388, 388, 388, 404, 404, 404, 404, 412, 412, 413, 413], "A": [80, 80, 80, 80, 84, 84, 84, 84, 87, 87, 87, 87, 96, 96, 96, 96, 100, 100, 100, 100, 105, 105, 105, 105, 110, 110, 110, 110, 115, 115, 115, 115, 123, 123, 123, 123, 132, 132, 132, 132, 137, 137, 137, 137, 149, 149, 149, 149, 153, 153, 153, 153, 163, 163, 163, 163, 170, 170, 170, 170, 246, 246, 246, 246, 251, 251, 251, 251, 272, 272, 272, 272, 279, 279, 279, 279, 311, 311, 311, 311, 317, 317, 317, 317, 356, 356, 356, 356, 364, 364, 364, 364, 380, 380, 380, 380, 388, 388, 388, 388, 404, 404, 404, 404, 412, 412, 412, 412]}, "dispersion_cm-1": {"(ζ, 0, 0)": {"ζ = 0": [0, 0, 0, 64, 67, 68, 75, 89, 91, 91, 94, 95, 96, 96, 98, 99, 99, 100, 103, 103, 104, "…", 406, 406, 408, 411, 411, 412, 414], "ζ = 1/4*": [34, 37, 59, 74, 74, 77, 78, 86, 87, 92, 93, 93, 94, 95, 96, "…", 409, 411, 411, 412, 414], "ζ = 1/2": [66, 66, 68, 68, 84, 84, 87, 87, 89, 89, 90, 90, 94, 94, 96, 96, 100, 100, 101, 101, 103, 103, 109, 109, 112, 112, 117, 117, 119, 119, "…", 393, 393, 405, 405, 407, 407, 411, 411, 414, 414]}, "(ζ, ζ, 0)": {"ζ = 0": [0, 0, 0, 64, 67, 68, 75, 89, 91, 91, 94, 95, 96, 96, 98, 99, 99, 100, 103, 103, 104, "…", 406, 406, 408, 411, 411, 412, 414], "ζ = 1/4*": [47, 51, 76, 78, 79, 81, 82, 86, 86, 90, 92, 93, 94, 94, 96, 98, "…", 408, 411, 412, 412, 414], "ζ = 1/2": [80, 80, 80, 80, 83, 83, 86, 86, 88, 88, 90, 90, 93, 93, 95, 95, 102, 102, 103, 103, 105, 105, 105, 105, 108, 108, 109, 109, 113, 113, "…", 388, 388, 403, 403, 404, 404, 412, 412, 413, 413]}, "(0, 0, ζ)": {"ζ = 0": [0, 0, 0, 64, 67, 68, 75, 89, 91, 91, 94, 95, 96, 96, 98, 99, 99, 100, 103, 103, 104, "…", 406, 406, 408, 411, 411, 412, 414], "ζ = 1/4*": [19, 19, 33, 51, 55, 79, 83, 84, 89, 92, 92, 93, 95, 95, 97, "…", 408, 410, 411, 412, 414], "ζ = 1/2": [36, 36, 38, 38, 62, 62, 89, 89, 89, 89, 90, 90, 93, 93, 94, 94, 99, 99, 103, 103, 105, 105, 107, 107, 109, 109, 113, 113, 120, 120, 120, 120, "…", 392, 392, 403, 403, 407, 407, 411, 411, 413, 413]}}, "density_of_states": {"bin_width_cm-1": 25, "percent_of_modes": [0, 1, 3, 13, 16, 13, 10, 0, 0, 5, 6, 4, 7, 0, 7, 7, 7]}, "mean_frequency_cm-1": 214, "mean_frequency_by_element_cm-1": {"Hf": 128, "Si": 320}, "debye_temperature_of_the_mean_frequency_K": 410, "widest_gap_cm-1": 65, "branch_groups": [{"branches": 60, "range_cm-1": [0, 175], "kinetic_energy_percent": {"Hf": 95}}, {"branches": 8, "range_cm-1": [240, 252], "kinetic_energy_percent": {"Si": 91}}, {"branches": 8, "range_cm-1": [269, 295], "kinetic_energy_percent": {"Si": 94}}, {"branches": 8, "range_cm-1": [308, 322], "kinetic_energy_percent": {"Si": 95}}, {"branches": 8, "range_cm-1": [354, 366], "kinetic_energy_percent": {"Si": 96}}, {"branches": 8, "range_cm-1": [377, 393], "kinetic_energy_percent": {"Si": 94}}, {"branches": 8, "range_cm-1": [403, 414], "kinetic_energy_percent": {"Si": 96}}], "zero_point_energy_meV_per_atom": 39.8, "vibrational_free_energy_meV_per_atom": {"50 K": 39, "100 K": 36, "200 K": 20, "298 K": -5, "600 K": -126, "1000 K": -344}, "vibrational_entropy_J_per_K_mol_atoms": {"50 K": 2.6, "100 K": 9.2, "200 K": 20.9, "298 K": 29.4, "600 K": 45.8, "1000 K": 58.4}, "isochoric_heat_capacity_J_per_K_mol_atoms": {"50 K": 6.0, "100 K": 13.2, "200 K": 20.0, "298 K": 22.4, "600 K": 24.3, "1000 K": 24.7}, "isochoric_specific_heat_at_298_K_J_per_g_K": 0.201, "mean_on_site_force_constant_N_per_m": {"Hf": 202, "Si": 179}, "rms_displacement_along_one_axis_at_298_K_Å": {"Hf": 0.06, "Si": 0.067}, "rms_displacement_along_one_axis_at_0_K_Å": {"Hf": 0.029, "Si": 0.046}, "rms_displacement_by_axis_at_298_K_Å": {"Hf": {"c": 0.061, "perpendicular to c": 0.06}, "Si": {"c": 0.068, "perpendicular to c": 0.067}}}, "structure": {"cell": {"a": 7.036, "c": 12.838}, "sites": [["Hf", "4a", 0.1745, 0.1745, 0], ["Hf", "8b", 0.0007, 0.8533, 0.1235], ["Hf", "8b", 0.002, 0.6524, 0.7165], ["Si", "8b", 0.0484, 0.3016, 0.8132], ["Si", "8b", 0.1464, 0.7958, 0.9271]], "relaxed_in": "r²SCAN", "starting_structure": "a calculated one from the Materials Project"}, "ground_state": {"method": "r²SCAN", "program": "dft", "energy_above_hull_meV_per_atom": 6, "magnetic_order": "none"}, "notes_on_the_results": {"notes": ["The zone's boundary is listed only where a wave doubles the cell. The softest mode there has 90% of its kinetic energy on Hf and 10% on Si, and moves the atoms mostly perpendicular to c.", "The remaining notes are on the crystal's structure and ground state.", "Learned potentials relaxed some other structures of this formula and put them higher, and DFT didn't calculate them, so one may still be lower."]}, "run_times": {"this_property": ["r²SCAN single point (36 atoms, 64 k-points): 1.8 min on 4 vCPUs (Intel Xeon 6975P-C).", "r²SCAN single point, 124 runs: from 56 s (36 atoms, 64 k-points) to 6.3 min (72 atoms, 32 k-points) on 16 vCPUs (AMD EPYC), summing to 6.8 h.", "phonopy, phonon spectrum and thermal properties from given force constants (36 atoms): 3 s on 4 vCPUs (Intel Xeon).", "phonopy, phonon density of states from given force constants (36 atoms): 2 s on 4 vCPUs (Intel Xeon).", "phonopy, phonon dispersion from given force constants (36 atoms): 2 s on 4 vCPUs (Intel Xeon).", "Together these used 109 vCPU-hours."]}}